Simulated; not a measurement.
{"formula": "Sc2MgHfN", "space_group": "P4/mmm", "property": "optical response and colour of a metal", "method": {"name": "r²SCAN", "program": "dft", "known_error": "In our tests on 21 metals, its reflectance near 633 nm missed the measured one by 4 percentage points in the median, but by 19 to 28 in copper, TiN and AuAl₂, and in an earlier test by 38 in VN."}, "notes": ["The spectrum is that of independent particles, without local fields or spin–orbit coupling. The free electrons' damping isn't calculated, but taken as 0.1 eV. The transitions between bands are smeared by 0.1 eV, and their lifetimes, which would smooth peaks and dips, are left out.", "A reflectance is a flat surface's at normal incidence, and the colour is that of its mirror reflection in daylight. They and ε are means over polarisations. The film is free-standing and has that mean ε, and the sunlight is AM1.5G. The sphere is far smaller than the wavelength, and a value for a range is a mean over photon energy. The dip is the lowest clear local minimum from 390 to 750 nm, and its place is only rough.", "The lowest plasmon is taken as the first energy at which ε₁ rises through zero with an ε₂ under 2, or under 5 if that zero is sharp. The strongest peak of energy loss can lie far higher. Over 8 eV ε₁ often grazes zero, so the plasmon can be many eV wide, and another zero could have counted. Its energy hasn't been tested against measurement."], "structure": {"cell": {"a": 4.494, "c": 4.455}, "sites": [["Sc", "2e", 0, 0.5, 0.5], ["Mg", "1a", 0, 0, 0], ["Hf", "1c", 0.5, 0.5, 0], ["N", "1d", 0.5, 0.5, 0.5]], "relaxed_in": "r²SCAN", "starting_structure": "a calculated one from the Alexandria database"}, "values": {"unscreened_plasma_energy_of_free_electrons_eV": 3.15, "least_unscreened_plasma_energy_over_polarisations_eV": 2.95, "polarisation_of_plasmon_and_onset": "along c", "lowest_plasmon_eV": 15.64, "interband_onset_eV": 0.44, "reflectance_percent": {"450 nm": 48, "550 nm": 46, "633 nm": 48, "650 nm": 49}, "permittivity_at_633_nm": {"ε1": 3.0, "ε2": 17}, "dip_in_reflectance": {"wavelength_nm": 570, "reflectance_percent": 45}, "interband_ε2": {"0.5 eV": 8.3, "0.75 eV": 19, "1 eV": 20, "1.25 eV": 21, "1.5 eV": 20, "2 eV": 16, "3 eV": 9.9, "5 eV": 6.4}, "colour_CIELAB": {"L*": 75, "a*": -3, "b*": 0, "C*": 3}, "sunlight_absorbed_by_an_opaque_piece_percent": 51, "daylight_through_a_10_nm_film_percent": 27, "width_of_hyperbolic_range_eV": 0.0, "absorption_of_a_small_sphere_in_water_um2_per_um3": {"400 to 700 nm": 17, "700 to 1350 nm": 5.6}, "mean_interband_ε2_from_800_to_2500_nm": 19}, "ground_state": {"method": "r²SCAN", "program": "dft", "energy_above_hull_meV_per_atom": 55, "magnetic_order": "none"}, "notes_on_the_results": {"notes": ["The free electrons' plasma energy is 3.15 eV (3.0 across c and 3.5 along c). The plasmon is given for light polarised along c, where the crystal conducts best. That polarisation's ε₁ first rises through zero at 0.64 eV, but with an ε₂ of 13 that is too damped to count as a plasmon. The lowest zero that is sharp, or has little loss, is the plasmon at 15.64 eV.", "Up to 8 eV, the mean ε₂ of the transitions between bands has local peaks of 21 at 1.2 eV, 20 at 2.4 eV, 13 at 3.5 eV and 6.6 at 6.0 eV. For light polarised along c, the ε₂ of the transitions between bands first reaches 1 at 0.44 eV. A clear window, in which it stays under 1 just above the plasmon, is looked for only where the plasmon lies under 5 eV.", "At 633 nm, depending on the polarisation, it reflects 50% across c and 46% along c, a contrast of 4 points.", "Between 0.5 and 5 eV, a small sphere of it in water absorbs with its most prominent peak at 4.28 eV, where its cross-section for each volume is 71 μm² per μm³ and ε is −1.1 + 5.2i for the polarisation that absorbs most. The sphere's plasmon needs ε₁ near −3.5 and a small ε₂.", "From 4.91 eV to 5.99 eV, ε₁ is negative for one polarisation and positive for another, and that is the widest of several such stretches. But to count as hyperbolic it has to be larger in size than ε₂ in both, and no such range is 0.05 eV wide. Within that stretch it comes nearest at 5.28 eV, where ε is −1.5 + 5.5i across c and 1.7 + 5.4i along c."]}, "run_times": {"this_property": ["r²SCAN single point with independent-particle optics (5 atoms, 640 k-points, 320-point k-mesh for the optics, 75 bands, k·p interpolation between the k-points): 33 s on 4 vCPUs (AMD EPYC)."]}}